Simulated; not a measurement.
{"formula": "LaRh6Si3Sb", "space_group": "P-6m2", "property": "Bader charges", "method": {"name": "r²SCAN, with Bader's analysis of the density", "program": "our DFT code", "known_error": "In our tests on over 100 crystals, our DFT code's and VASP's mean charges of an element differed by 0.01 e in the median, and by about 0.3 e at most, in perchlorates, where our DFT code's match a calculation with all the electrons."}, "notes": ["Sites are numbered by element in the order of the structure's list, and are given only where an element's atoms differ by 0.05 e or more.", "A Bader charge is not an oxidation state: in a salt it's usually smaller, and in an alloy it also counts how the atoms share the space.", "Our own script averages the atoms' charges, and gives any maximum of the density on a bond between two like atoms of a non-metal or metalloid to those atoms.", "Electrons between the atoms, as in an electride, count as an atom's unless the density has a maximum there.", "The values leave out spin–orbit coupling."], "values": {"mean_charges_e": {"La": 1.59, "Rh": -0.62, "Si": 0.5, "Sb": 0.66}, "charges_of_unlike_sites_e": {"Rh1": -0.57, "Rh2": -0.68}, "mean_basin_volumes_Å3": {"La": 19.2, "Rh": 17.1, "Si": 12.2, "Sb": 14.9}}, "structure": {"cell": {"a": 7.204, "c": 3.863}, "sites": [["La", "1a", 0, 0, 0], ["Rh", "3j", 0.5391, 0.4609, 0], ["Rh", "3k", 0.1913, 0.8087, 0.5], ["Si", "3k", 0.797, 0.203, 0.5], ["Sb", "1c", "1/3", "2/3", 0]], "relaxed_in": "r²SCAN", "starting_structure": "a calculated one from the Open Quantum Materials Database"}, "ground_state": {"method": "r²SCAN", "program": "our DFT code", "energy_above_hull_meV_per_atom": 76, "magnetic_order": "none"}, "run_times": {"this_property": ["Our DFT code, r²SCAN single point with Bader charges (11 atoms, 637 k-points): 45 s on 4 vCPUs (AMD EPYC)."]}}